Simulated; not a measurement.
{"formula": "KScS2", "space_group": "R-3m", "property": "relaxed structure and formation energy", "method": {"name": "r²SCAN", "program": "dft", "known_error": "On compounds other than oxides and halides in our tests, it missed measured formation enthalpies by 0.06 eV per atom and volumes by 1.6% on average. Its competing phases and elements may have used one too. Put on one zero, their energies agreed within 0.13 meV per atom in nine of ten, but about one magnetic run in fifty ended in another state."}, "notes": ["A learned potential took the relaxation's first steps, and DFT finished it. No distortion of lower symmetry was looked for, except any that an order of spins or orbitals brings, so the crystal may be unstable against one.", "The hull is built from a list of measured and predicted phases of these elements, in the same method. Most of those were relaxed by a learned potential and then loosely by DFT, which in a few left the potential's cell as it was.", "In our tests the cohesive energies of 22 transition metals missed by 0.4 eV per atom on average, and a compound carries its elements' errors in proportion.", "The formation energy is relative to bcc K, hcp Sc (ferromagnetic in r²SCAN, unlike the real metal; the moments lower that metal by about 40 meV per Sc atom) and orthorhombic S₈.", "Our list of phases has no other structure of this formula, so none was compared.", "The gap in r²SCAN is typically 20 to 30% too narrow, by our tests."], "structure": {"cell": {"a": 3.827, "c": 21.758}, "sites": [["K", "3a", 0, 0, 0], ["Sc", "3b", 0, 0, 0.5], ["S", "6c", 0, 0, 0.231]], "relaxed_in": "r²SCAN", "before_relaxation": {"source": "a measured one from the Crystallography Open Database", "space_group": "R-3m", "cell": {"a": 3.811, "c": 21.719}, "sites": [["K", "3a", 0, 0, 0], ["Sc", "3b", 0, 0, 0.5], ["S", "6c", 0, 0, 0.2311]]}}, "values": {"formation_energy_eV_per_atom": -2.033, "energy_above_hull_meV_per_atom": 0, "cohesive_energy_eV_per_atom": 4.73, "band_gap_eV": 2.13, "gap_is_direct": false, "least_direct_gap_eV": 2.85, "density_g_per_cm3": 2.68, "volume_Å3_per_atom": 22.99, "magnetic_order": "none", "dimensions_of_bonding": 3, "is_polar": false, "nearest_neighbours_Å": {"Sc–S": 2.62, "K–S": 3.14}, "neighbours": {"K": "6 S at 3.14 Å [KS₆ octahedron, angles 75 to 105°]", "Sc": "6 S at 2.62 Å [ScS₆ octahedron, angles 86 to 94°]", "S": "3 Sc at 2.62 Å and 3 K at 3.14 Å"}, "shortest_distances_of_other_pairs_Å": {"K–K": 3.83, "Sc–Sc": 3.83}, "lowest_mixture_of_other_formulas": [{"formula": "KSc3S5", "space_group": "Pnma", "share_of_atoms": 0.562, "formation_energy_eV_per_atom": -2.144, "structure_is_by_analogy": true}, {"formula": "K3ScS3", "space_group": "C2/m", "share_of_atoms": 0.438, "formation_energy_eV_per_atom": -1.692, "structure_is_from": "Alexandria"}], "energy_above_that_mixture_meV_per_atom": -87}, "measured": ["Measured at 292 K: a = 3.811 Å and c = 21.719 Å (Havlák et al., Acta Crystallographica C, 2015; COD 2020007). The relaxed volume is 1.0% larger. In the measured cell, the relaxed fractional coordinates put every atom within 0.01 Å of its measured place.", "Measured: volume 22.76 Å³/atom (292 K, diffraction)."], "notes_on_the_results": {"notes": ["Through its 6 S, Sc shares edges with 6 Sc. That count leaves out K.", "The relaxed crystal is itself among the listed phases, and the Materials Project or the COD lists a sample in its space group.", "No moments survive from a start with parallel spins.", "The band gap is indirect, from Γ to the zone-boundary point k = (0, 0.5, 1). The least direct gap lies at Γ. Here k is in the reciprocal axes of the conventional cell."]}, "run_times": {"relaxation_and_ground_state": ["r²SCAN single point, 2 runs (4 atoms): 7 s (108 k-points, spin-polarised) and 8 s (400 k-points) on 4 vCPUs (Intel Xeon).", "r²SCAN relaxation (4 atoms, 108 k-points, 4 steps): 7 s on 4 vCPUs (Intel Xeon).", "r²SCAN single point with band energies, 2 runs (4 atoms, 108 k-points): 4 s (bands at 27 k-points) and 12 s (bands at 80 k-points) on 4 vCPUs (Intel Xeon).", "Together these used 2.5 vCPU-minutes."]}}